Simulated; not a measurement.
{"molecule": "ReOF5", "what": "The cross section and rate for the ionisation of pentafluorooxorhenium by electrons, with its polarisability, in the gas", "formula": "F5ORe", "about": "Each species is calculated as one molecule in vacuum, in its lowest form found. Molecules are chosen to fill series, and some have never been made.", "series": ["The ions of ReOFₙ, in the gas"], "method": {"structure": "The lowest form found of the neutral, a singlet, from starts that the learned potential OrbMol-v2 proposed. It was relaxed in ωB97X-D3(BJ), in PySCF.", "cross_section": "The binary-encounter-Bethe (BEB) model of Kim and Rudd (Phys. Rev. A 50, 3954), a formula with no fitted constant, on the binding and kinetic energies of Hartree–Fock orbitals from PySCF 2.15.1. Those are in def2-TZVP. The level with the largest share (100%) of the orbital that ωB97X-D3(BJ)'s ion lacks is moved to ωB97M-V's vertical ionisation energy, as is any that lies above that, and the others keep Hartree–Fock's energies, which are often too deep. The rates depend strongly on those levels, so they're rougher than the peak. It's the total over all the ions that a collision gives, but leaves out excitation followed by autoionisation. Orbitals of like energies are listed together. Atoms beyond Ne have that basis uncontracted, and SBKJC core potentials, after Huo and Kim (Chem. Phys. Lett. 319, 576). Ionisation from those cores is left out.", "on_G₀W₀'s_levels": "The same sum, on ωB97X-D3(BJ)'s orbitals in that basis, with their binding energies from PySCF's G₀W₀ (density-fitted, by analytic continuation), and with no level moved. Each estimates a band of the photoelectron spectrum, without spin–orbit coupling, though beyond about 20 eV a real band often breaks up into satellites. Levels that DFT puts deeper than 40 eV only keep DFT's energies, and are marked so. A level's make-up is Löwdin's, in the free atoms' orbitals.", "dipole_and_polarisability": "ωB97M-V without its VV10 term, in PySCF, with all electrons in x2c-TZVPPall and diffuse functions. The polarisability is the electronic part alone, from the dipole in small static fields."}, "checks_against_measurements": ["On 1 measured peak cross section of a transition metal's compound, BEB on Hartree–Fock's levels is off by 0.30 Å² (2.0%), but that is too few to judge. BEB on G₀W₀'s levels is off by 9.7%.", "The rates, and the cross sections away from the peak, aren't checked.", "On 23 measured first photoelectron bands of transition metals' compounds (mostly closed shells), G₀W₀ is off by a mean of 0.25 eV (2.6%) and at most 0.7 eV, which passes the limit of 5% that was set beforehand. Their deeper levels aren't checked.", "On 16 measured polarisabilities (of hydrides, halides, three metallocenes and OsO4), ωB97M-V is off by a mean of 0.31 Å³ (3.6%), which passes the limit of 6% that was set beforehand, as do its trends. It had no case like this one, so this counts as unchecked."], "vertical_ionisation_energy_eV": {"ωB97M-V": 14.55, "PBE0-D3(BJ)": 14.3, "r²SCAN-D4": 13.79, "B2GP-PLYP-D3(BJ)": 14.81, "CCSD(T)": 14.76}, "Hartree–Fock_orbitals_[binding_eV,kinetic_eV,electrons]": [[17.0, 71.7, 4, "moved to the ionisation energy"], [17.7, 86.1, 6], [18.4, 90.8, 2], [19.0, 87.7, 4], [19.7, 83.9, 6], [20.0, 81.7, 2], [21.3, 75.5, 2], [22.1, 65.6, 6], [23.1, 76.3, 4], [38.2, 85.0, 2], [43.9, 107.3, 6], [45.3, 103.0, 4], [67.8, 54.1, 6], [110.9, 40.4, 2], [564.5, 794.7, 2], [717.2, 1013.4, 10]], "BEB_cross_section_Å²": {"15 eV": 0.0282, "20 eV": 0.555, "30 eV": 3.15, "50 eV": 6.42, "70 eV": 7.96, "100 eV": 8.84, "200 eV": 8.46, "500 eV": 5.76, "1000 eV": 3.72}, "its_peak": {"eV": 126, "Å²": 8.99}, "BEB_rate_coefficient_for_Maxwellian_electrons_m³_per_s": {"kT = 2 eV": {"value": 1.1e-17, "with_the_methods'_highest_and_lowest_ionisation_energies": [1e-17, 1.6e-17]}, "kT = 3 eV": {"value": 2.2e-16, "with_the_methods'_highest_and_lowest_ionisation_energies": [2.1e-16, 2.7e-16]}, "kT = 5 eV": {"value": 3.1e-15, "with_the_methods'_highest_and_lowest_ionisation_energies": [3e-15, 3.4e-15]}, "kT = 10 eV": {"value": 3e-14, "with_the_methods'_highest_and_lowest_ionisation_energies": [2.9e-14, 3.1e-14]}}, "on_G₀W₀'s_levels": {"G₀W₀_levels_[binding_eV,kinetic_eV,electrons,make-up]": [[14.8, 89.4, 6, "81% F 2p"], [15.0, 75.8, 4, "49% F 2p, 47% O 2p"], [15.5, 93.6, 2, "100% F 2p"], [16.3, 88.8, 6, "99% F 2p"], [17.0, 83.9, 6, "92% F 2p"], [18.1, 76.5, 2, "64% F 2p, 21% O 2p"], [19.0, 61.6, 6, "51% F 2p, 37% Re 5d"], [19.5, 76.9, 2, "61% F 2p"], [20.0, 78.8, 2, "68% F 2p, 23% Re 5d"], [31.6, 86.5, 2, "79% O 2s"], [36.6, 104.0, 2, "86% F 2s"], [37.8, 108.7, 6, "93% F 2s"], [38.5, 102.3, 2, "82% F 2s"], [60.1, 53.9, 6, "96% Re 5p", "DFT's"], [98.4, 40.7, 2, "97% Re 5s", "DFT's"], [526.7, 793.8, 2, "100% O 1s", "DFT's"], [675.3, 1012.9, 10, "100% F 1s", "DFT's"]], "BEB_cross_section_Å²": {"15 eV": 0.0147, "20 eV": 1.35, "30 eV": 4.79, "50 eV": 8.59, "70 eV": 10.2, "100 eV": 11.1, "200 eV": 10.3, "500 eV": 6.88, "1000 eV": 4.4}, "its_peak": {"eV": 116, "Å²": 11.2}, "BEB_rate_coefficient_for_Maxwellian_electrons_m³_per_s": {"kT = 2 eV": 2.4e-17, "kT = 3 eV": 4.4e-16, "kT = 5 eV": 5.4e-15, "kT = 10 eV": 4.5e-14}, "agreement": "Its first level, at 14.81 eV, is 2% above ωB97M-V's vertical ionisation energy. Its peak is 24% above that on Hartree–Fock's levels, and its rate at kT = 3 eV is 99% above theirs."}, "in_ωB97M-V": {"dipole_moment_D": 1.52, "mean_polarisability_Å³": 7.5}, "atoms_in_ωB97X-D3(BJ)_Å": "Re 0.000 0.000 0.000; O -1.351 0.784 -0.577; F -0.292 -1.523 -0.968; F 0.527 1.388 1.067; F 1.524 -0.886 0.657; F 1.102 0.615 -1.323; F -0.871 -0.751 1.421", "run_times": ["ωB97X-D3(BJ) relaxations of a neutral species, with its vibrations, and its single points in four functionals and with spin–orbit coupling, and its ions at that structure, its Hartree–Fock orbitals and its dipole in small fields, in PySCF (7 atoms): 1,116 s on 8 vCPUs (AMD EPYC).", "ωB97X-D3(BJ) single points of a neutral and its cation, with the neutral's Hartree–Fock orbitals and G0W0 levels, in PySCF (7 atoms): 77 s on 8 vCPUs (AMD EPYC)."]}